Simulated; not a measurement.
{"formula": "Hf2Cu3Ga4", "space_group": "Cmce", "property": "plasma frequency and Fermi velocity", "method": {"name": "r²SCAN", "program": "The DFT code and BoltzTraP2 26.3.1", "known_error": "In our tests on 28 metals, its plasma frequencies missed the measured ones by 13% in the median and were mostly too high, most of all in the magnets Fe and FeSn, at 1.7 and 2.6 times the measured."}, "notes": ["BoltzTraP2 interpolated the bands from 910 irreducible k-points. The sums over the Fermi surface are at 300 K, without spin–orbit coupling. The plasma frequency is Drude's, unscreened. All electrons are taken to have one mean free path λ, which isn't calculated. Correlations that make electrons heavier are left out."], "structure": {"cell": {"a": 5.342, "b": 14.244, "c": 7.154}, "sites": [["Hf", "8f", 0, 0.1017, 0.3971], ["Cu", "4a", 0, 0, 0], ["Cu", "8e", 0.25, 0.2639, 0.25], ["Ga", "8e", 0.25, 0.4367, 0.25], ["Ga", "8f", 0, 0.176, 0.0191]], "relaxed_in": "r²SCAN", "starting_structure": "a calculated one from the Alexandria database"}, "values": {"plasma_frequency_eV": 3.87, "rms_fermi_velocity_1e5_m_per_s": 5.42, "resistivity_times_mean_free_path_1e-16_ohm_m2": 18.9, "lowest_plasma_frequency_eV": 3.16, "highest_plasma_frequency_eV": 4.53, "resistivity_times_mean_free_path_along_best_axis_1e-16_ohm_m2": 14.0, "resistivity_times_mean_free_path_along_worst_axis_1e-16_ohm_m2": 29.4}, "ground_state": {"method": "r²SCAN", "program": "dft", "energy_above_hull_meV_per_atom": 11, "magnetic_order": "none"}, "notes_on_the_results": {"notes": ["The plasma frequency is 4.53 eV along c, 3.79 along a and 3.16 along b, with a root mean square of 3.87. On their own k-mesh, these sums have 0.29 states per eV and atom at the Fermi level.", "The resistivity times λ is 14.0 × 10⁻¹⁶ Ω m² along c, 18.7 along a and 29.4 along b, with a harmonic mean of 18.9."]}, "run_times": {"this_property": ["r²SCAN single point with band energies, 8 runs (18 atoms, 160 k-points): from 18 s (bands at 70 k-points) to 55 s (bands at 320 k-points) on 16 vCPUs (AMD EPYC), summing to 5.6 min.", "BoltzTraP2, band interpolation and Boltzmann transport, 4 runs (18 atoms): from 5 s (7 bands, 70 irreducible k-points) to 8 s (8 bands, 910 irreducible k-points) on 4 vCPUs (AMD EPYC), summing to 23 s.", "Together these used 92 vCPU-minutes."]}}